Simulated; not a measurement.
{"formula": "SrTi4O8", "space_group": "P-1", "property": "surface energy and band edges", "of": {"face": "(1 0 0)", "terminations": ["2 O, with 2 Ti at 0.98 Å beneath it as cut", "2 O, with SrTi2 at 0.82 Å beneath it as cut"]}, "method": {"name": "r²SCAN+U (U = 1.4 eV on Ti) on a slab", "program": "dft", "known_error": "Magnets with a gap are untested, and on ten faces of other crystals ionisation energies were on average 0.8 eV too low in r²SCAN and 0.4 eV off in HSE06, and up to 1.7 and 1.1 too low. No slab in those tests had a U."}, "notes": ["The slab was started in the crystal's magnetic order, and no other was tried at the face.", "The moments are sizes, for each element's outermost atoms, however deep those lie. Each is within a sphere whose radius is about 0.4 of its atom's shortest bond, so a change in that bond at the face changes the value by that alone.", "The cut breaks 11.2 Ti–O (1.88 to 2.13 Å) and 2.8 Sr–O (2.54 Å) bonds per nm², for the two new faces together.", "The slab's two sides differ, so its energy and stress are their means, and any pair of numbers is in the order of the terminations.", "The slab is bare and stoichiometric. A learned potential (PET-OMat) chose its cut and starting positions, from which r²SCAN+U relaxed it, with its middle held. A reconstruction may have been missed.", "The remaining notes are on the crystal's structure and ground state.", "r²SCAN+U can choose the wrong magnetic order, or give one to a crystal that really has none.", "A U can give moments to a compound with one d electron that really has none, as it does the metal SrVO₃, and VO₂, whose ions really pair.", "With a U, an order of the d orbitals can distort a crystal far more than it really does."], "caution": "Some of these results are doubtful; see the notes after them.", "values": {"mean_surface_energy_J_per_m2": 0.95, "ionisation_energy_eV": [5.25, 3.93], "electron_affinity_eV": [4.4, 3.08], "mean_tensile_surface_stress_averaged_over_directions_N_per_m": 0.2, "outer_atoms_move_out_from_slab_middle_A": [{"O": -0.1}, {"O": -0.29}], "moment_within_spheres_of_topmost_atoms_μB": [{"Ti": {"least": 0.02, "greatest": 0.6}}, {"Ti": 0.01}], "their_moment_within_spheres_in_the_crystal_μB": [{"Ti": 0.64}, {"Ti": 0.03}]}, "structure": {"cell": {"a": 6.006, "b": 6.022, "c": 6.625, "alpha": 63.21, "beta": 78.73, "gamma": 60.62}, "sites": [["Sr", "1a", 0, 0, 0], ["Ti", "2i", 0.0101, 0.7191, 0.553], ["Ti", "2i", 0.4984, 0.2485, 0.5053], ["O", "2i", 0.155, 0.3245, 0.6807], ["O", "2i", 0.1575, 0.8432, 0.6777], ["O", "2i", 0.3058, 0.6842, 0.342], ["O", "2i", 0.319, 0.1868, 0.328]], "relaxed_in": "r²SCAN+U (U = 1.4 eV on Ti)", "starting_structure": "a calculated one from the Alexandria database", "slab": {"atoms": 104, "thickness_A": 20.9, "surface_cell": {"a": 6.62, "b": 10.82, "gamma": 83.7}}}, "ground_state": {"method": "r²SCAN+U", "program": "dft", "energy_above_hull_meV_per_atom": 78, "magnetic_order": "antiferromagnetic"}, "notes_on_the_results": {"notes": ["Those differ slightly, which adds to the error of any difference between the runs, and can by itself fail a check.", "A calculation of the band edges in HSE06 failed.", "In the slab's middle, the orbitals that have a U started from the crystal's own filling. Near its faces they went on from a thinner slab's, which had started from that too. The free atoms were slightly shaken. Some or all of the outer Ti ions ended in another filling than the crystal's. The outer ions' other fillings weren't searched, and one may lie lower.", "Another cut of this face, which the learned potential puts about as low or lower, wasn't calculated to the end or failed a check.", "The remaining notes are on the crystal's structure and ground state.", "The crystal's relaxation began in space group C2/m with 13 atoms in the primitive cell, and didn't keep that symmetry.", "Against the structure on which the magnetic orders were first compared, the lowest one's relaxation shifts atoms by up to 0.07 Å."]}, "run_times": {"this_property": ["The learned potential PET-OMat, first guess at the structure, which DFT may not use (26 atoms): 11 s on 4 vCPUs (AMD EPYC).", "The learned potential PET-OMat, screening and relaxations of candidate slabs, 4 runs: from 65 s (at most 96 atoms, 1 face) to 3.2 min (at most 200 atoms, 7 faces) on 16 vCPUs, summing to 8.4 min.", "r²SCAN+U single point, with its SCF unconverged (78 atoms, 15 k-points, spin-polarised, cell with vacuum): 60 min on 16 vCPUs (AMD EPYC).", "r²SCAN+U single point, 2 runs (15 k-points, spin-polarised, cell with vacuum): 23 min (104 atoms) and 1.7 h (78 atoms) on 32 vCPUs (AMD EPYC).", "r²SCAN+U single point, 16 runs (spin-polarised): from 37 s (26 atoms, 90 k-points) to 55 min (78 atoms, 54 k-points, cell with vacuum) on 16 vCPUs (AMD EPYC), summing to 1.9 h.", "r²SCAN+U relaxation in a fixed cell, 10 runs (spin-polarised): from 1.8 min (26 atoms, 90 k-points, 7 steps) to 25 min (78 atoms, 12 k-points, cell with vacuum, 17 steps) on 16 vCPUs (AMD EPYC), summing to 1.7 h.", "r²SCAN+U single point with band energies, 4 runs (spin-polarised): from 20 s (13 atoms, 5×5×5 k-mesh, bands at 1 k-point) to 13 min (130 atoms, 15 k-points, bands at 17 k-points, cell with vacuum) on 16 vCPUs (AMD EPYC), summing to 25 min.", "r²SCAN+U single point with band energies (13 atoms, 48 k-points, bands at 1 k-point, spin-polarised): 19 s on 4 vCPUs (Intel Xeon).", "HSE06 single point with band energies (13 atoms, 48 k-points, bands at 3 k-points, spin-polarised): 56 s on 16 vCPUs (AMD EPYC).", "HSE06 single point, with its SCF unconverged (52 atoms, 6 k-points, spin-polarised, cell with vacuum): 23 min on 16 vCPUs (Intel Xeon).", "HSE06 single point, with its SCF unconverged, 3 runs (78 atoms, 6 k-points, spin-polarised, cell with vacuum): 11 to 25 min each on 32 vCPUs (AMD EPYC), summing to 51 min.", "HSE06 single point, unfinished (52 atoms, 6 k-points, spin-polarised, cell with vacuum): 10 h on 16 vCPUs (Intel Xeon).", "HSE06 single point (78 atoms, 6 k-points, spin-polarised, cell with vacuum): 2.7 h on 32 vCPUs (Intel Xeon).", "Together these used 427 vCPU-hours.", "These runs were for 5 cuts of its faces together."]}}